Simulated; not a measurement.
{"title": "Selective deposition: the packing of a layer of iPrOH [isopropanol] on amorphous SiO₂ with 4.1 OH per nm²", "series": [{"series": "Selective deposition: a layer of iPrOH [isopropanol] on each surface", "what_changes": "the surface"}, {"series": "Selective deposition: a layer of each inhibitor on amorphous SiO₂ with 4.1 OH per nm²", "what_changes": "the inhibitor"}], "layer": "a layer of C₃H₇O and H from iPrOH, held by O–Si bonds, in which each molecule has opened one of the face's own bonds", "equation": "iPrOH → C₃H₇O* + H*", "notation": "A star marks what is bound to the surface. The bonds to the face that are named or listed are only those of each molecule's largest fragment.", "method": {"slab": "The slab was cut from a glass that the learned potential PET-MAD-S 1.6 quenched from the melt, and that r²SCAN+rVV10 relaxed to zero stress. Its lower part is held, and the cut bonds there are capped with H or OH. That potential chose which silanols to condense, and annealed the top, and r²SCAN+rVV10 then chose among several forms. For this record DFT relaxed all but the 34 held atoms of the slab's 101 (Si₂₉H₁₂O₆₀), in a periodic cell of 12.05 by 12.04 Å at 91° (1.45 nm²) that is 27.5 Å high.", "dft": "Plane-wave PAW DFT, with a cutoff of 540 eV (around which the plane waves fade out), the Γ point alone, Gaussian smearing of 0.01 eV and a dipole correction. Each gas is one molecule in a box, at the same cutoff. Structures were converged on r²SCAN+rVV10's own forces, nearly always to 0.04 eV/Å, and to 0.1 unless a doubt says otherwise, by our optimiser, in which a learned potential only chooses the next point. Each energy is then a single point with a search for lower electronic states, magnetic ones included. The values in HSE06-D3(BJ), optB88-vdW, rev-vdW-DF2 and ωB97M-V are such single points on r²SCAN+rVV10's structures, and not those methods' own minima or saddles.", "form": "Its form is the product of a first reaction on the clean face: scission of its O–H bond. Our rule on r²SCAN+rVV10's rates picked it as the likeliest to last, of the forms that were calculated. Each molecule adds across a bond of the face's, which opens. The first takes the best of those, which may be a strained one.", "search": "Molecules were added one at a time, from 261 starts in all, which the potential PET-MAD (PET-MAD-S 1.6, learned from r²SCAN without spin), with D3(BJ) added, relaxed and ranked. In that search each took the lowest site that was left, and the earlier ones kept theirs, though DFT may have preferred other sites at each coverage. The best were also annealed from 450 K with a second learned potential. At each listed coverage DFT took a few steps from the best few of each search, and relaxed the lowest. A lower packing may exist."}, "known_errors": ["This method's transition states missed our check against measurements: r²SCAN+rVV10 put 18 of 19, mostly of small molecules on silicon and metals, lower against the gas than experiments do, and was off by 0.38 eV on average (76% of their mean size, or 3.7 decades in a rate at 250 °C), and rev-vdW-DF2 by 0.30 eV (59%). A second check judged r²SCAN+rVV10's mean errors by pass marks that we fixed beforehand. Its measurements are mostly of small molecules, and its desorptions mostly of weakly bound ones, near 200 K. The 55 free-energy barriers to desorption from metals were 22% off, mostly too high, which passes, but is no better than guessing one value for all (rev-vdW-DF2 was 30% off, mostly too low, and misses). Without Au and Ag r²SCAN+rVV10's error is 32%, which would miss. The 31 on bare oxides and graphite were 18% off, which passes (rev-vdW-DF2 was 29% off, and misses). The 20 prefactors of desorption were 1.5 decades off, mostly too high, which only just passes, but is no better than guessing one value for all. The 16 free-energy barriers to a first reaction on metals were 26% off, mostly too low, which misses (rev-vdW-DF2 was 26% off, mostly too low, and misses). The 14 free-energy barriers to a layer's decomposition on metals were 51% off, mostly too high, which misses, and is no better than guessing one value for all (rev-vdW-DF2 was 50% off, and misses). The worst was four times too high, in a perfect layer that left its fragments no free site, and 3 more layers gave no value. The 10 chances that a precursor reacts at a collision were 4.2 decades off, too high in 8, which misses, and is no better than guessing one value for all (rev-vdW-DF2 was 4.0 decades off, too high in 8, and misses). About half of those references are our estimates from the dose that saturates a face, whereas the calculation is for its best site. The 12 chances that H₂ or CH₄ reacts at a collision with a metal were 1.6 decades off, too high in 12, which passes (rev-vdW-DF2 was 1.0 decades off, too high in 10, and passes). The 43 full layers' densities were 27% off, which misses. On metals the outcome was right for 42 of 43 molecules that react on heating, and 18 of 27 that leave whole, which misses. Another 5 of its slowest cases hadn't ended. No rate was checked for a precursor of Mo, Ru or Hf, on a native oxide, or for any precursor on a layer.", "Of 30 random early layers that were searched again, twice as hard and from another seed, 28 (nine on conductors) were compared in r²SCAN+rVV10, as the other two had since been given another form. The full layer's count changed in 10 (36%), by one molecule in seven and by two in three, so its density is rough. At the same coverage the mean energy of adding moved by 0.05 eV on average (4% of its mean size), either way. The first molecule's moved by over 0.1 eV in five, and by 0.69 eV (32%) at most.", "This is one patch of 1.5 nm² of one glass, whose sites differ from each other and from other patches'. It has strained small rings, and hollows about 5 Å deep.", "Every molecule takes one form, that of the first on the clean face, and counts only if it lies about as close to the face as that. Later reactions, such as further bonds to the face or cross-links, are left out, as are the barriers to adding each molecule. The cell holds a whole number of molecules, so the density comes in steps of 0.69 per nm². A real layer has disorder and gaps that so small a cell can't show.", "Energies are electronic ones, extrapolated to no smearing, with no zero-point, thermal or entropy terms and no spin–orbit coupling. They hold for this slab and coverage, and the slab's size wasn't varied for this case.", "These are calculated steps on ideal slabs, and no forecast of whether or where a film grows, even where the methods agree. A rule that we built on such steps called 22 of 50 published cases of selective deposition rightly (44%), where always saying “no selectivity” gets 25.", "The SiO₂ slab isn't in its lowest form. The values here count from the slab as it was prepared, unless they say otherwise."], "doubts": ["Some of these results are doubtful; see the notes after them."], "coverages": {"about": "An energy of adding is the equation's, for each molecule that was added since the row before, and is negative where that is favourable. Heights are those of each molecule's top atom above the clean face's four highest heavy atoms. The hidden share and the widest opening (a circle's diameter) are of the molecules' van der Waals spheres, seen from straight above. The spacing is the mean distance to the nearest molecule's foot. Charges are Bader's, for each molecule's largest fragment. All but the energies are r²SCAN+rVV10's.", "in_order": [{"molecules": 0, "per_nm2": 0.0, "protons_on_the_face": {"O–H": 6}, "dipole_e_Å": -0.49, "levels_from_the_vacuum_eV": {"highest_filled": -8.16, "lowest_empty": -1.93}}, {"molecules": 1, "per_nm2": 0.7, "energy_of_adding_eV": {"r²SCAN+rVV10": -1.43, "rev-vdW-DF2": -1.35, "optB88-vdW": -1.52, "HSE06-D3(BJ)": -1.41, "ωB97M-V": -1.42}, "bonds_to_the_face": {"O–Si": {"for_each_molecule": 1.0, "mean_Å": 1.63}}, "hydrogen_bonds": {"the face's O–H to its O": {"for_each_molecule": 1.0, "mean_Å": 1.7}}, "heights_Å": [2.8], "spacing_Å": 12.0, "hidden_share": 0.16, "widest_opening_Å": 10.8, "charge_e": -0.8, "protons_on_the_face": {"O–H": 7}, "dipole_e_Å": -0.1, "levels_from_the_vacuum_eV": {"highest_filled": -7.82, "lowest_empty": -1.45}}, {"molecules": 2, "per_nm2": 1.4, "is": "the full layer", "bonds_to_the_face": {"O–Si": {"for_each_molecule": 1.0, "mean_Å": 1.61}}, "hydrogen_bonds": {"the face's O–H to its O": {"for_each_molecule": 0.5, "mean_Å": 1.75}}, "heights_Å": [2.8, 4.8], "spacing_Å": 4.2, "hidden_share": 0.33, "widest_opening_Å": 7.3, "charge_e": -0.8, "protons_on_the_face": {"O–H": 8}, "dipole_e_Å": -0.35, "levels_from_the_vacuum_eV": {"highest_filled": -7.33, "lowest_empty": -1.68}}, {"molecules": 3, "per_nm2": 2.1, "is": "one more than the full layer", "bonds_to_the_face": {"O–Si": {"for_each_molecule": 1.0, "mean_Å": 1.61}}, "hydrogen_bonds": {"the face's O–H to its O": {"for_each_molecule": 0.3, "mean_Å": 1.87}}, "heights_Å": [2.7, 4.1, 4.1], "spacing_Å": 4.2, "hidden_share": 0.51, "widest_opening_Å": 6.2, "charge_e": -0.81, "protons_on_the_face": {"O–H": 9}, "dipole_e_Å": -0.19, "levels_from_the_vacuum_eV": {"highest_filled": -7.17, "lowest_empty": -1.5}}]}, "full_layer": {"criterion": "By our own criterion the layer is full once further molecules would each gain over 0.7 eV less than the first, on average. That includes 0.2 eV, as its first molecule lies deeper than in the separate calculation on the clean face. The rest is the least limit that we use.", "molecules": 2, "per_nm2": 1.4, "count_by_each_method_among_the_listed_coverages": {"r²SCAN+rVV10": 2, "rev-vdW-DF2": 2, "optB88-vdW": 2, "HSE06-D3(BJ)": 2, "ωB97M-V": 2}}, "values": [{"quantity": "the energy of adding the first molecule", "eV": {"r²SCAN+rVV10": -1.43, "rev-vdW-DF2": -1.35, "optB88-vdW": -1.52, "HSE06-D3(BJ)": -1.41, "ωB97M-V": -1.42}, "agreement": "The slab's 5 methods with dispersion agree on the sign, and span 0.17 eV, or 12% of r²SCAN+rVV10's value."}, {"quantity": "the mean energy of adding a molecule, up to the full layer", "eV": {"r²SCAN+rVV10": -1.32, "rev-vdW-DF2": -1.25, "optB88-vdW": -1.4, "HSE06-D3(BJ)": -1.29, "ωB97M-V": -1.3}, "agreement": "The slab's 5 methods with dispersion agree on the sign, and span 0.15 eV, or 11% of r²SCAN+rVV10's value."}], "structure": {"about": "The full layer as r²SCAN+rVV10 relaxed it, in Å, without the hydrogens on carbon. The vacuum lies along +z.", "cell_in_the_plane": [[12.05, 0.0], [-0.18, 12.04]], "molecules": ["C 12.22 0.21 17.55; C 10.78 0.47 17.17; C 9.85 -0.68 17.48; O 10.75 0.71 15.73; H 10.59 11.39 14.63", "C 9.76 7.13 18.42; C 9.24 5.71 18.55; C 9.34 5.17 19.96; O 9.99 4.81 17.71; H -0.31 7.56 15.97"], "atoms_of_the_face_that_they_are_bonded_to": "O 10.42 10.70 13.96; Si 10.04 1.99 15.02; Si 10.02 4.82 16.10; O 0.24 8.36 15.87"}, "notes_on_the_results": {"doubts": ["By r²SCAN+rVV10 this form wouldn't be taken up in 100 s at 100 Pa and then stay for a second, between 100 and 300 °C, so the layer may not form.", "The layer that we call full hides 33% of the face, not counting the face's own groups, and has an opening 7.3 Å wide. One more molecule can be added, and only our criterion on its energy stops the layer there.", "Its first molecule's energy is -1.43 eV in r²SCAN+rVV10, where the separate calculation of its reactions on the clean face gave -0.89, at another site or in another pose or cell.", "The layer with a hole lies 0.8 eV above the best packing of as many molecules, and one of its face's atoms is 3.2 Å from its place on the clean face. So the hole may be more reactive than a site that was never filled."]}, "run_times": ["search for a layer's packing with the learned potential PET-MAD and D3(BJ), 6 runs (113 to 173 atoms): 486 to 913 s each on 32 vCPUs (AMD EPYC).", "r²SCAN+rVV10 relaxation, with the learned potential PET-MAD choosing the steps, 3 runs (101 to 113 atoms): 23 to 624 s each on 16 vCPUs (AMD EPYC, Intel Xeon).", "r²SCAN+rVV10 single point, with a search for lower electronic states, 9 runs (101 to 173 atoms): 46 to 192 s each on 16 vCPUs (AMD EPYC, Intel Xeon).", "anneals by molecular dynamics, and relaxations with a learned potential, and not DFT, 6 runs (113 to 173 atoms): 38 to 184 s each on one shared H100.", "r²SCAN+rVV10 start of a relaxation, with the learned potential PET-MAD choosing the steps, 30 runs (113 to 173 atoms): 30 to 380 s each on 16 vCPUs (AMD EPYC, Intel Xeon).", "r²SCAN+rVV10 relaxation of a molecule in the DFT code, with the learned potential PET-MAD choosing the steps (12 atoms): 32 s on 8 vCPUs (AMD EPYC).", "r²SCAN+rVV10 single point of a molecule in the DFT code, with a search for lower electronic states (12 atoms): 36 s on 8 vCPUs (AMD EPYC).", "search for a layer's weakest molecule with the learned potential PET-MAD and D3(BJ) (125 atoms): 83 s on 16 vCPUs (AMD EPYC).", "rev-vdW-DF2 single point, with a search for lower electronic states, 5 runs (101 to 137 atoms): 35 to 188 s each on 16 vCPUs (AMD EPYC, Intel Xeon).", "optB88-vdW single point, with a search for lower electronic states, 5 runs (101 to 137 atoms): 28 to 106 s each on 16 vCPUs (AMD EPYC, Intel Xeon).", "HSE06-D3(BJ) single point, with a search for lower electronic states (101 atoms): 16 s on one H200.", "ωB97M-V single point, with a search for lower electronic states (101 atoms): 29 s on one H200.", "HSE06-D3(BJ) single point, with a search for lower electronic states, 4 runs (113 to 137 atoms): 205 to 532 s each on 16 vCPUs (AMD EPYC, Intel Xeon).", "ωB97M-V single point, with a search for lower electronic states, 4 runs (113 to 137 atoms): 376 to 793 s each on 16 vCPUs (AMD EPYC, Intel Xeon).", "rev-vdW-DF2 single point of a molecule in the DFT code, with a search for lower electronic states (12 atoms): 23 s on 8 vCPUs (AMD EPYC).", "optB88-vdW single point of a molecule in the DFT code, with a search for lower electronic states (12 atoms): 24 s on 8 vCPUs (AMD EPYC).", "HSE06-D3(BJ) single point of a molecule in the DFT code, with a search for lower electronic states (12 atoms): 27 s on 8 vCPUs (AMD EPYC).", "ωB97M-V single point of a molecule in the DFT code, with a search for lower electronic states (12 atoms): 68 s on 8 vCPUs (AMD EPYC)."]}